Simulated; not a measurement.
{"formula": "Pt2Ag4Au3", "space_group": "P-1", "property": "plasma frequency and Fermi velocity", "method": {"name": "r²SCAN", "program": "The DFT code and BoltzTraP2 26.3.1", "known_error": "In our tests on 28 metals, its plasma frequencies missed the measured ones by 13% in the median and were mostly too high, most of all in the magnets Fe and FeSn, at 1.7 and 2.6 times the measured."}, "notes": ["BoltzTraP2 interpolated the bands from 716 irreducible k-points. The sums over the Fermi surface are at 300 K, without spin–orbit coupling. The plasma frequency is Drude's, unscreened. All electrons are taken to have one mean free path λ, which isn't calculated. Correlations that make electrons heavier are left out."], "structure": {"cell": {"a": 4.971, "b": 4.978, "c": 7.034, "alpha": 90.11, "beta": 88.93, "gamma": 60.28}, "sites": [["Pt", "2i", 0.3366, 0.6654, 0.6654], ["Ag", "2i", 0.0003, 0.3348, 0.6663], ["Ag", "2i", 0.3347, 0.3355, 0.0002], ["Au", "1a", 0, 0, 0], ["Au", "2i", 0.3316, 0.9976, 0.3335]], "relaxed_in": "r²SCAN", "starting_structure": "a calculated one from the Alexandria database"}, "values": {"plasma_frequency_eV": 6.42, "rms_fermi_velocity_1e5_m_per_s": 9.41, "resistivity_times_mean_free_path_1e-16_ohm_m2": 11.8, "lowest_plasma_frequency_eV": 6.19, "highest_plasma_frequency_eV": 6.63, "resistivity_times_mean_free_path_along_best_axis_1e-16_ohm_m2": 10.7, "resistivity_times_mean_free_path_along_worst_axis_1e-16_ohm_m2": 12.8}, "ground_state": {"method": "r²SCAN", "program": "dft", "energy_above_hull_meV_per_atom": 34, "magnetic_order": "none"}, "notes_on_the_results": {"notes": ["The plasma frequency is 6.63 eV at 26° from [1−1−1], 6.41 at 11° from [110] and 6.19 at 13° from [1−11], with a root mean square of 6.42. On their own k-mesh, these sums have 0.30 states per eV and atom at the Fermi level.", "The resistivity times λ is 10.7 × 10⁻¹⁶ Ω m² at 14° from [1−1−1], 12.1 at 10° from [110] and 12.8 at 12° from [1−11], with a harmonic mean of 11.8."]}, "run_times": {"this_property": ["r²SCAN single point with band energies, 3 runs (9 atoms, 320 k-points): from 26 s (bands at 320 k-points) to 38 s (bands at 304 k-points) on 16 vCPUs (Intel Xeon), summing to 95 s.", "BoltzTraP2, band interpolation and Boltzmann transport, 2 runs (9 atoms, 4 bands): 10 s (716 irreducible k-points) and 11 s (304 irreducible k-points) on 4 vCPUs (AMD EPYC).", "Together these used 27 vCPU-minutes."]}}